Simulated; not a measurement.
{"formula": "BiCoSe", "space_group": "P2_13", "property": "point defect", "of": {"defect": "Se vacancy"}, "method": {"name": "HSE06 supercell at one k-point, with the atoms held where r²SCAN left them after a search in PBEsol, and corrected for its size", "program": "VASP 6.6.1, with our DFT code for the band gap and the permittivities, and pydefect 0.10.1 for the correction", "known_error": "Seven anion vacancies' levels were 0.5 eV from measured ones on average."}, "notes": ["Charges from +2 to −2 were calculated, in a supercell of 48 atoms whose images lie 10.6 Å apart. There, at one mean-value k-point, away from Γ, VASP relaxed 13 defect structures with PBEsol, and then, with r²SCAN, the best at each charge that the defect held. A relaxation stops, often at its first step in the second functional, once it is predicted to gain under 4 meV more in the first or 8 meV in the second, and that gain is counted. One that runs out of steps may have up to 50 meV left. The size correction (after Kumagai and Oba) uses a static permittivity of 35, from our DFT code's perturbation theory with r²SCAN. That functional gives this crystal a direct gap of only 0.54 eV, so the permittivity is a rough one, from a coarse k-mesh that avoids the points of high symmetry.", "HSE06 may make the gap of a non-magnetic compound of Co far too wide, as it does pyrite's by over 1 eV, so levels may lie nearer one edge or both than is given.", "The remaining notes are on the crystal's structure and ground state.", "Without spin–orbit coupling, the gap in r²SCAN of a compound of Pb, Bi or Po can be far wider than the real one, as it is in PbTe and Bi₂Te₃.", "With spin–orbit coupling a gap in r²SCAN is usually too narrow, so it needn't be nearer the real one than the gap without.", "r²SCAN puts the magnetic metals Cr, Fe and Co too low in energy beside many of their compounds, so this crystal's energy above the hull may be too high."], "caution": "The crystal's structure or ground state is in some doubt; see the notes after the results.", "structure": {"cell": {"a": 6.133}, "sites": [["Bi", "4a", 0.3658, 0.3658, 0.3658], ["Co", "4a", 0.0172, 0.0172, 0.0172], ["Se", "4a", 0.6257, 0.6257, 0.6257]], "relaxed_in": "r²SCAN", "starting_structure": "a calculated one from the Alexandria database"}, "values": {"host_band_gap_eV": 0.82, "stable_charges": [0], "transition_levels": []}, "ground_state": {"method": "r²SCAN", "program": "our DFT code", "energy_above_hull_meV_per_atom": 115, "magnetic_order": "none"}, "notes_on_the_results": {"notes": ["VASP then ran HSE06 on one of the defect's structures and on the perfect cell, with the atoms held. Those are the states that were stable in r²SCAN or might become so, and the hybrid hasn't tested any other charge. The valence-band top is the perfect cell's highest level, moved by r²SCAN's step from its k-point to the true top, and the gap of 0.8 eV is HSE06's by our DFT code. These values leave out spin–orbit coupling, which narrows the ground state's gap by 0.11 eV.", "The defect is neutral at every Fermi level, with no level found in the gap. No positive state was found to be stable in the gap. No negative state was found to be stable in the gap.", "Counting from the valence-band top, the study from r²SCAN's energies, in the same gap, has no level in the gap.", "At a charge of 0, its 3 nearest Co (at first 2.45 Å away) move about 0.1 Å outwards, and its nearest Bi (at first 2.76 Å away) moves about 0.2 Å inwards.", "The remaining notes are on the crystal's structure and ground state.", "Learned potentials relaxed some other structures of this formula and put them higher, and DFT didn't calculate them, so one may still be lower."]}, "run_times": {"this_property": ["Our DFT code, HSE06 single point with band energies (12 atoms, 54 k-points, bands at 3 k-points): 2.3 min on 16 vCPUs (Intel Xeon).", "Our DFT code, HSE06 single point (12 atoms, 54 k-points): 58 s on 16 vCPUs (Intel Xeon).", "Our DFT code, r²SCAN single point with band energies (12 atoms, 5×5×5 k-mesh, bands at 4 k-points): 24 s on 4 vCPUs (Intel Xeon).", "Our DFT code, r²SCAN DFPT permittivity and Born charges with their ground state (12 atoms, 32 k-points): 28 min on 4 vCPUs (Intel Xeon).", "Our DFT code, r²SCAN DFPT Γ-point phonons with their ground state (12 atoms, 32 k-points): 23 min on 16 vCPUs (Intel Xeon).", "pydefect, finite-size charge corrections, 10 runs: 2 to 3 s each on 4 vCPUs (Intel Xeon), summing to 21 s.", "Its runs, timed or not, include those on the perfect crystal, and the semilocal search for the defect's structures."]}}